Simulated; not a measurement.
{"formula": "GaAlAs2", "space_group": "R3m", "property": "Seebeck coefficient against doping and temperature", "of": {"carriers": "electrons"}, "method": {"name": "Boltzmann equation at a constant relaxation time, on HSE06's bands with spin–orbit coupling, as our own script fitted them to its levels and r²SCAN's", "program": "The DFT code and BoltzTraP2 26.3.1"}, "notes": ["BoltzTraP2 interpolated the bands from 283 k-points that symmetry leaves distinct, and misses further points near the edges by about 1 meV.", "Each mass is that of one parabolic band with as many electrons and the same conductivity or Seebeck coefficient.", "The values without an axis are for grains of all orientations side by side.", "While one sign of carrier conducts, the coefficient depends on how the relaxation time changes with energy, and not on its length. The second set of values has scattering in proportion to the density of states, which in doped crystals missed measurements by more, nearly always falling short, and sometimes had the wrong sign.", "Doping only moves the Fermi level in the static crystal's bands, which is crude at 10²¹ per cm³. Phonon drag and polarons are left out, and whether the crystal can be so doped or so heated isn't calculated.", "The remaining notes are on the crystal's structure and ground state.", "The gap in r²SCAN is typically 20 to 30% too narrow, by our tests."], "caution": "Some of these results are doubtful; see the notes after them.", "values": {"net_doping_per_cm3": [1e+18, 1e+19, 1e+20, 1e+21], "seebeck_coefficient_microvolt_per_K": {"300 K": [-208, -75, -83, null], "600 K": [-336, -190, -149, null], "900 K": [-486, -314, -210, null]}, "seebeck_coefficient_with_scattering_by_density_of_states_microvolt_per_K": {"300 K": [-157, -30, 54, null], "600 K": [-244, -75, 44, null], "900 K": [-326, -141, 1, null]}, "seebeck_coefficient_by_axis_microvolt_per_K": {"a": {"300 K": [-209, -76, -76, null], "600 K": [-334, -184, -141, null], "900 K": [-478, -305, -202, null]}, "c": {"300 K": [-202, -72, -100, null], "600 K": [-345, -210, -171, null], "900 K": [-515, -344, -230, null]}}, "conductivity_over_relaxation_time_1e18_per_ohm_m_s": {"300 K": [0.26, 2.3, 12, null], "600 K": [0.22, 1.9, 11, null], "900 K": [0.15, 1.4, 11, null]}, "conductivity_over_relaxation_time_by_axis_1e18_per_ohm_m_s": {"a": {"300 K": [0.31, 2.7, 13, null], "600 K": [0.25, 2.2, 12, null], "900 K": [0.17, 1.6, 12, null]}, "c": {"300 K": [0.18, 1.4, 9.7, null], "600 K": [0.14, 1.2, 9.3, null], "900 K": [0.11, 1.0, 8.9, null]}}, "undoped_seebeck_coefficient_microvolt_per_K": {"900 K": -499}, "undoped_seebeck_coefficient_with_scattering_by_density_of_states_microvolt_per_K": {"900 K": -881}, "undoped_seebeck_coefficient_by_axis_microvolt_per_K": {"a": {"900 K": -529}, "c": {"900 K": -412}}, "undoped_conductivity_over_relaxation_time_1e18_per_ohm_m_s": {"900 K": 0.00019}, "undoped_conductivity_over_relaxation_time_by_axis_1e18_per_ohm_m_s": {"a": {"900 K": 0.00022}, "c": {"900 K": 0.00015}}, "undoped_carriers_of_each_sign_per_cm3": {"900 K": 950000000000000.0}, "fermi_level_above_the_conduction_band_bottom_eV": {"300 K": [0.01, 0.15, 0.31, null], "600 K": [-0.05, 0.1, 0.28, null], "900 K": [-0.17, 0.01, 0.23, null]}, "conductivity_mass_in_electron_masses": {"300 K": [0.11, 0.12, 0.23, null], "600 K": [0.13, 0.15, 0.25, null], "900 K": [0.18, 0.2, 0.26, null]}, "seebeck_mass_in_electron_masses": {"300 K": [0.1, 0.12, 0.62, null], "600 K": [0.15, 0.2, 0.65, null], "900 K": [0.32, 0.38, 0.75, null]}, "highest_power_factor_over_relaxation_time_1e10_W_per_m_K2_s": {"300 K": 13, "600 K": 48, "900 K": 95}, "doping_at_that_power_factor_per_cm3": {"300 K": 7e+20, "600 K": 7e+20, "900 K": 8e+20}, "seebeck_coefficient_at_that_power_factor_microvolt_per_K": {"300 K": -48, "600 K": -87, "900 K": -117}, "with_a_coefficient_of_at_least_100_microvolt_per_K": {"highest_power_factor_over_relaxation_time_1e10_W_per_m_K2_s": {"300 K": 1.3, "600 K": 44}, "doping_at_that_power_factor_per_cm3": {"300 K": 3e+18, "600 K": 5e+20}, "seebeck_coefficient_at_that_power_factor_microvolt_per_K": {"300 K": -128, "600 K": -101}}, "gap_of_these_bands_eV": 1.61}, "structure": {"cell": {"a": 4.012, "c": 19.652}, "sites": [["Ga", "3a", 0, 0, 0], ["Al", "3a", 0, 0, 0.4995], ["As", "3a", 0, 0, 0.125], ["As", "3a", 0, 0, 0.6247]], "relaxed_in": "r²SCAN", "starting_structure": "a calculated one from the Materials Project"}, "ground_state": {"method": "r²SCAN", "program": "dft", "energy_above_hull_meV_per_atom": 3, "magnetic_order": "none"}, "notes_on_the_results": {"notes": ["The bands are r²SCAN's, corrected by a fit to HSE06's own levels at 57 k-points. Near the edges the fit misses a point that is left out of it by about 2 meV, on average.", "The bands have a gap of 1.61 eV, against a gap of 1.24 eV in r²SCAN with spin–orbit coupling.", "Within 0.3 eV of their bottom, the conduction bands have minima at Γ (one valley) and at the zone-boundary point k = (0, 0.5, 1) (3 valleys, 0.27 eV higher). Here k is in the reciprocal axes of the conventional cell. Valleys with a barrier of under 15 meV between them count as one.", "The undoped values hang on the gap, and the coefficient above all on the assumption that electrons and holes have the same relaxation time. At 900 K they hold only for a perfect crystal, since a real one's defects can outnumber so few carriers. At 900 K the coefficient can be tens of μV/K off, since the sums count no state over 18 kT from the Fermi level. At 300 and 600 K the gap is too wide for the sums to give them.", "A null Seebeck coefficient at one doping is where the Fermi level would lie over 0.5 eV beyond the gap, which wasn't calculated.", "The highest power factor is sought among the dopings of 10¹⁷ to 10²¹ per cm³ that give the coefficient the carriers' own sign, and leave the Fermi level within 0.5 eV of the gap. At 300, 600 and 900 K it is still rising at one of those limits. At 300 and 600 K its coefficient is under 100 μV/K in size, so the carriers' own conduction of heat would leave a poor thermoelectric."], "on_the_method": {"known_error": "In our only tests with gaps over 1 eV in r²SCAN, on three oxides and TiCoSb, whose gaps reach 2.2 eV, it fell short of all 14 measured coefficients, typically by a third."}}, "run_times": {"this_property": ["r²SCAN+SOC single point with band energies, 6 runs (4 atoms, 108 k-points): from 9 s (bands at 6 k-points) to 19 s (bands at 82 k-points) on 4 vCPUs (AMD EPYC), summing to 78 s.", "r²SCAN+SOC single point with band energies (4 atoms, 108 k-points, bands at 138 k-points): 10 s on 16 vCPUs (AMD EPYC).", "Gaussian-process model of a hybrid's correction to the bands, 3 runs: 2 s each on 4 vCPUs (AMD EPYC), summing to 6 s.", "HSE06+SOC single point with band energies, 2 runs (4 atoms, 108 k-points, light settings): 63 s (bands at 23 k-points) and 67 s (bands at 18 k-points) on 16 vCPUs (AMD EPYC).", "BoltzTraP2, band interpolation and Boltzmann transport (4 atoms, 14 bands, 283 irreducible k-points): 34 s on 4 vCPUs (AMD EPYC).", "BoltzTraP2, band interpolation and search for valleys (4 atoms, 14 bands, 283 irreducible k-points): 30 s on 4 vCPUs (AMD EPYC).", "Together these used 47 vCPU-minutes."]}}